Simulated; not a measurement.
{"formula": "Gd2Fe17N3", "space_group": "R-3m", "property": "relaxed structure and formation energy", "method": {"name": "r²SCAN", "program": "dft", "known_error": "On magnetic metals in our tests, it missed measured formation enthalpies by 0.08 eV per atom and volumes by 2% on average. Its competing phases and elements may have used any of our builds. Put on one zero, their energies agreed within 0.13 meV per atom in nine of ten, but about one magnetic run in fifty ended in another state."}, "notes": ["A learned potential took the relaxation's first steps, and DFT finished it. No distortion of lower symmetry was looked for, except any that an order of spins or orbitals brings, so the crystal may be unstable against one.", "The hull is built from a list of measured and predicted phases of these elements, in the same method. Most of those were relaxed by a learned potential and then loosely by DFT, which in a few left the potential's cell as it was.", "In our tests the cohesive energies of 22 transition metals missed by 0.4 eV per atom on average, and a compound carries its elements' errors in proportion.", "The states at the Fermi level are averaged over about 0.1 eV.", "A label such as Fe1 counts that element's sites, in the structure's order.", "Our list of phases has no other structure of this formula, so none was compared.", "r²SCAN can give a metal moments that are too large, or that the real one lacks, and can choose the wrong order.", "r²SCAN puts the magnetic metals Cr, Fe and Co too low in energy beside many of their compounds, so this crystal's energy above the hull may be too high."], "values": {"formation_energy_eV_per_atom": -0.264, "energy_above_hull_meV_per_atom": 92, "cohesive_energy_eV_per_atom": 4.89, "band_gap_eV": 0.0, "states_at_fermi_level_per_eV_per_atom": 0.4, "unenhanced_sommerfeld_coefficient_mJ_per_K2_per_mol_of_atoms": 0.94, "density_g_per_cm3": 7.85, "volume_Å3_per_atom": 12.56, "magnetic_order": "ferrimagnetic", "kind_of_order_is_decided_in_this_method": true, "net_moment_μB_per_formula_unit": 30.5, "dimensions_of_bonding": 3, "is_polar": false, "nearest_neighbours_Å": {"Fe–N": 1.89, "Fe–Fe": 2.41, "Gd–N": 2.52}, "neighbours": {"Gd": "3 N at 2.52 Å and 19 Fe at 3.10 to 3.37 Å", "Fe1": "13 Fe (1 at 2.41, 6 at 2.67 and 6 at 2.74 Å) and 1 Gd at 3.10 Å", "Fe2": "10 Fe (4 at 2.46, 4 at 2.49 and 2 at 2.67 Å) and 2 Gd at 3.34 Å", "Fe3": "1 N at 1.89 Å, 10 Fe at 2.46 to 2.74 Å and 2 Gd at 3.15 Å", "Fe4": "1 N at 1.93 Å, 9 Fe at 2.49 to 2.71 Å and 3 Gd (1 at 3.17, 1 at 3.18 and 1 at 3.37 Å)", "N": "4 Fe (2 at 1.89 and 2 at 1.93 Å) and 2 Gd at 2.52 Å [NFe₄Gd₂ octahedron]"}, "shortest_distances_of_other_pairs_Å": {"Gd–Gd": 3.99}, "lowest_mixture_of_other_formulas": [{"formula": "Fe", "share_of_atoms": 0.727}, {"formula": "Gd2FeN3", "space_group": "Immm", "share_of_atoms": 0.273, "formation_energy_eV_per_atom": -1.305, "structure_is_by_analogy": true}], "energy_above_that_mixture_meV_per_atom": 92}, "structure": {"cell": {"a": 8.72, "c": 12.59}, "sites": [["Gd", "6c", 0, 0, 0.3416], ["Fe", "6c", 0, 0, 0.0956], ["Fe", "9d", 0.5, 0, 0.5], ["Fe", "18f", 0.2827, 0, 0], ["Fe", "18h", 0.1621, 0.8379, 0.1799], ["N", "9e", 0.5, 0, 0]], "relaxed_in": "r²SCAN", "before_relaxation": {"source": "a calculated one from the Open Quantum Materials Database", "space_group": "R-3m", "cell": {"a": 8.631, "c": 12.533}, "sites": [["Gd", "6c", 0, 0, 0.3429], ["Fe", "6c", 0, 0, 0.0945], ["Fe", "9d", 0.5, 0, 0.5], ["Fe", "18f", 0.2822, 0, 0], ["Fe", "18h", 0.1617, 0.8383, 0.1803], ["N", "9e", 0.5, 0, 0]]}}, "notes_on_the_results": {"notes": ["Through its 3 N, Gd shares corners with 3 Gd (Gd–N–Gd 180°). That count leaves out Fe.", "The formation energy is relative to ferromagnetic hcp Gd, ferromagnetic bcc Fe and N₂ molecules."]}, "run_times": {"relaxation_and_ground_state": ["The learned potential PET-OMat, first guess at the structure, which DFT may not use (22 atoms): 9 s on 4 vCPUs (AMD EPYC).", "r²SCAN single point (22 atoms, 50 k-points, spin-polarised): 30 s on 4 vCPUs (AMD EPYC).", "r²SCAN single point, 85 runs (spin-polarised): from 10 s (22 atoms, 112 k-points, light settings) to 1.9 min (22 atoms, 336 k-points) on 16 vCPUs, summing to 47 min.", "r²SCAN relaxation, 3 runs (22 atoms, spin-polarised): from 38 s to 2.2 min (both of those: 175 k-points, 6 steps) on 16 vCPUs (AMD EPYC), summing to 3.9 min.", "r²SCAN single point, 3 runs (22 atoms, 112 k-points, spin-polarised, light settings): 29 to 59 s each on 16 vCPUs (AMD EPYC), summing to 2.2 min.", "r²SCAN single point with band energies (22 atoms, 400 k-points, bands at 98 k-points, spin-polarised): 58 s on 16 vCPUs (AMD EPYC).", "Together these used 14 vCPU-hours."]}}